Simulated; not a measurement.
{"formula": "ZrF4·3H2O", "space_group": "P2_1/c", "property": "effective masses", "method": {"name": "r²SCAN+rVV10 without spin–orbit coupling or phonons, as the bare bands' conductivity masses, averaged over each edge's carriers at 300 K", "program": "The DFT code and BoltzTraP2 26.3.1"}, "notes": ["A carrier's mass is the harmonic mean over directions.", "The distance to the next band is the least at one k-point, among the states within 0.1 eV of the edge.", "A density-of-states mass gives the effective density of states at 300 K, and can lie under the conductivity mass where a band isn't parabolic.", "Values are capped at 50 mₑ. A heavier mass is only rough, and the interpolation's noise can make it far too light.", "Coordinates of k are in the reciprocal axes of the conventional cell.", "The remaining notes are on the crystal's structure and ground state.", "The gap in r²SCAN+rVV10 is typically 20 to 30% too narrow, by our tests."], "caution": "Some of these results are doubtful; see the notes after them.", "structure": {"cell": {"a": 6.767, "b": 10.172, "c": 7.671, "beta": 104.35}, "sites": [["Zr", "4e", 0.2408, 0.0419, 0.4635], ["O", "4e", 0.2632, 0.6321, 0.443], ["O", "4e", 0.2484, 0.6298, 0.7898], ["O", "4e", 0.2916, 0.245, 0.9911], ["H", "4e", 0.1171, 0.6178, 0.3907], ["H", "4e", 0.2322, 0.1951, 0.0754], ["H", "4e", 0.2697, 0.628, 0.6671], ["H", "4e", 0.2832, 0.1898, 0.8839], ["H", "4e", 0.2718, 0.7192, 0.8417], ["H", "4e", 0.3266, 0.5663, 0.3829], ["F", "4e", 0.0646, 0.6079, 0.0467], ["F", "4e", 0.1318, 0.1062, 0.2037], ["F", "4e", 0.2732, 0.087, 0.7281], ["F", "4e", 0.4833, 0.58, 0.1131]], "relaxed_in": "r²SCAN+rVV10", "starting_structure": "a calculated one from the Materials Project"}, "values": {"electron_mass_mₑ": 8.8, "electron_masses_by_direction_mₑ": {"along a": 3.1, "along b": "over 50", "normal to the ab plane": "over 50"}, "electron_density_of_states_mass_mₑ": 12, "effective_density_of_conduction_states_at_300_K_per_cm3": 1.1e+21, "conduction_bottom_at": "Γ", "distance_to_the_next_conduction_band_eV": 0.0, "hole_mass_mₑ": 27, "hole_masses_by_direction_mₑ": {"at 19° from [101]": 19, "along b": 24, "at 12° from [10−1]": "over 50"}, "hole_density_of_states_mass_mₑ": 18, "effective_density_of_valence_states_at_300_K_per_cm3": 1.9e+21, "valence_top_at": "near k = (0.14, 0, −0.26)", "distance_to_the_next_valence_band_eV": 0.0}, "ground_state": {"method": "r²SCAN+rVV10", "program": "dft", "energy_above_hull_meV_per_atom": 0, "magnetic_order": "none"}, "notes_on_the_results": {"notes": ["Electrons, whose edge lies at Γ: 3.08 mₑ along a, 100 along b and 190 normal to the ab plane, with a harmonic mean of 8.85. Their density-of-states mass, with all bands and valleys, is 12.1 mₑ. At the edge's own wavevector, the next band lies 0.04 eV higher. Among the states within 0.1 eV of the edge, that vertical distance falls to zero.", "The valence band comes within 0.02 eV of its top at Γ too.", "Holes, whose edge lies at a point near k = (0.14, 0, −0.26): 19.2 mₑ at 19° from [101], 24.5 along b and 60 at 12° from [10−1], with a harmonic mean of 27.4. Their band comes within 0.02 eV of that edge at Γ, where the gap counts as direct. Their density-of-states mass, with all bands and valleys, is 17.9 mₑ. At the edge's own wavevector, the next band lies 0.06 eV lower. Among the states within 0.1 eV of the edge, that vertical distance falls to zero."], "on_the_method": {"known_error": "We have no test on bands as narrow as its electrons' and holes', whose masses depend strongly on the functional, and whose real carriers often hop as small polarons."}}, "run_times": {"this_property": ["r²SCAN+rVV10 single point with band energies, 5 runs (56 atoms, 20 k-points): from 8 s (bands at 1 k-point) to 86 s (bands at 320 k-points) on 16 vCPUs (AMD EPYC), summing to 3.3 min.", "BoltzTraP2, band interpolation and Boltzmann transport (56 atoms, 16 bands, 242 irreducible k-points): 5 s on 4 vCPUs (AMD EPYC).", "Together these used 53 vCPU-minutes."]}}